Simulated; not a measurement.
{"formula": "Sc2BiSe", "space_group": "R-3m", "property": "magnetic ground state among collinear orders", "method": {"name": "r²SCAN", "program": "dft", "known_error": "On metals with no moment on V to Ni or in an f shell in our tests, it told rightly whether a magnet has a net moment or is an antiferromagnet in 4 of 7, gave moments to 7 of 18 that have no magnetic order, and made weak magnets' moments several times too large. Its competing phases and elements may have used one too. Put on one zero, their energies agreed within 0.13 meV per atom in nine of ten, but about one magnetic run in fifty ended in another state."}, "notes": ["The values leave out spin–orbit coupling."], "values": {"magnetic_order": "none", "kind_of_order_is_decided_in_this_method": true, "net_moment_μB_per_formula_unit": 0.0}, "structure": {"cell": {"a": 4.028, "c": 20.115}, "sites": [["Sc", "6c", 0, 0, 0.242], ["Bi", "3a", 0, 0, 0], ["Se", "3b", 0, 0, 0.5]], "relaxed_in": "r²SCAN", "starting_structure": "a calculated one from the Alexandria database"}, "ground_state": {"method": "r²SCAN", "program": "dft", "energy_above_hull_meV_per_atom": 53}, "notes_on_the_results": {"notes": ["No lower state came from starting with parallel spins."]}}